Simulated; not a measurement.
{"formula": "TeSe2", "space_group": "R-3m", "property": "surface energy and band edges", "of": {"face": "(0 1 -1 8)", "termination": "Se, with Te at 0.64 Å beneath it as cut"}, "method": {"name": "r²SCAN+rVV10 on a slab, with HSE06 for the band edges that are marked so", "program": "dft", "known_error": "In our tests on ten faces, ionisation energies were on average 0.4 eV off in HSE06 and 0.8 in r²SCAN, and up to 1.1 and 1.7 too low (MgO), and seven faces' affinities 0.3 and 0.4 eV off on average, and up to 0.9 and 1.2; the surface energy is untested."}, "notes": ["Layers, chains or molecules can stay where the learned potential left them, with forces under the limit, so the outer atoms' moves are unsure.", "The cut breaks 4.5 Te–Se (2.81 Å) bonds per nm², for the two new faces together.", "The slab is bare and stoichiometric. A learned potential (PET-OMat) chose its cut and starting positions, from which r²SCAN+rVV10 relaxed it, with its middle held. A reconstruction may have been missed.", "The values leave out spin–orbit coupling."], "caution": "The crystal's structure or ground state is in some doubt; see the notes after the results.", "structure": {"cell": {"a": 3.92, "c": 20.69}, "sites": [["Te", "3a", 0, 0, 0], ["Se", "6c", 0, 0, 0.4141]], "relaxed_in": "r²SCAN+rVV10", "starting_structure": "a calculated one from the Open Quantum Materials Database", "slab": {"atoms": 33, "thickness_A": 22.6, "surface_cell": {"a": 3.92, "b": 11.38, "gamma": 90.0}}}, "values": {"surface_energy_J_per_m2": 0.27, "ionisation_energy_eV": 5.16, "electron_affinity_eV": 4.93, "ionisation_energy_hse06_eV": 5.26, "electron_affinity_hse06_eV": 4.82, "gap_at_face_eV": 0.23, "tensile_surface_stress_averaged_over_directions_N_per_m": 0.2, "outer_atoms_move_out_from_slab_middle_A": {"Se": -0.02}}, "ground_state": {"method": "r²SCAN+rVV10", "program": "dft", "energy_above_hull_meV_per_atom": 48, "magnetic_order": "none"}, "notes_on_the_results": {"notes": ["The remaining notes are on the crystal's structure and ground state.", "The crystal lies 48 meV per atom above another structure of this formula, one from the Materials Project in space group C2, whose strongest bonds, judged by their lengths, form chains.", "In r²SCAN+rVV10, a gap as narrow as this crystal's is often half the real one, or less."]}, "run_times": {"this_property": ["The learned potential PET-OMat, first guess at the structure, which DFT may not use (3 atoms): 7 s on 4 vCPUs (AMD EPYC).", "The learned potential PET-OMat, screening and relaxations of candidate slabs, 3 runs (at most 128 atoms): from 27 s (1 face) to 52 s (12 faces) on 16 vCPUs, summing to 1.9 min.", "r²SCAN+rVV10 relaxation in a fixed cell, 2 runs (36 k-points, cell with vacuum): 11 s (6 atoms, 4 steps) and 12 s (9 atoms, 2 steps) on 4 vCPUs (AMD EPYC).", "r²SCAN+rVV10 relaxation in a fixed cell, 4 runs (12 k-points, cell with vacuum): from 30 s (33 atoms, 5 steps) to 54 s (36 atoms, 7 steps) on 16 vCPUs, summing to 2.6 min.", "r²SCAN+rVV10 single point, 6 runs: from 7 s (6 atoms, 25 k-points, cell with vacuum) to 23 s (3 atoms, 480 k-points) on 4 vCPUs (AMD EPYC), summing to 78 s.", "r²SCAN+rVV10 single point, 6 runs (cell with vacuum): from 15 s (24 atoms, 10 k-points) to 32 s (36 atoms, 24 k-points) on 16 vCPUs (AMD EPYC), summing to 2.2 min.", "r²SCAN+rVV10 single point with band energies, 3 runs: from 6 s (3 atoms, 196 k-points, bands at 1 k-point) to 15 s (9 atoms, 64 k-points, bands at 16 k-points, cell with vacuum) on 4 vCPUs (AMD EPYC), summing to 27 s.", "r²SCAN+rVV10 single point with band energies, 2 runs (24 k-points, bands at 21 k-points, cell with vacuum): 42 s (33 atoms) and 62 s (36 atoms) on 16 vCPUs (AMD EPYC).", "HSE06 single point with band energies, 2 runs (3 atoms, 196 k-points, bands at 3 k-points): 20 to 24 s each on 16 vCPUs (Intel Xeon).", "HSE06 single point, 3 runs (cell with vacuum): from 8 s (6 atoms, 25 k-points) to 93 s (27 atoms, 10 k-points) on 16 vCPUs (AMD EPYC), summing to 2.7 min.", "Together these used 3.3 vCPU-hours.", "These runs were for 3 cuts of its faces together."]}}